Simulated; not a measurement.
{"formula": "Sr2YNbO6", "space_group": "C2/m", "property": "lattice thermal conductivity", "of": {"temperature_K": 300}, "method": {"name": "harmonic phonons by finite displacements in r²SCAN", "program": "Our DFT code for the forces and phonopy 4.13 for the interpolation, with our own scripts for the force constants and sums", "known_error": "In our tests of r²SCAN, 11 of 136 crystals with a measured structure had an imaginary mode, and in 7 crystals whose lowest mode was at 20i to 73i cm⁻¹, VASP's lay within 9 cm⁻¹ of it."}, "notes": ["Wavevectors q are in the reciprocal axes of the conventional cell.", "The remaining notes are on the crystal's structure and ground state.", "In a wide-gap oxide of Ti, V, Nb, Ta, Mo or W, the gap in r²SCAN is typically 0 to 15% below the measured edge of absorption, by our tests."], "caution": "Some of these results are doubtful; see the notes after them.", "values": {"conductivity_W_per_m_K": null}, "structure": {"cell": {"a": 10.048, "b": 5.847, "c": 5.879, "beta": 125.05}, "sites": [["Sr", "4i", 0.2481, 0, 0.7348], ["Y", "2a", 0, 0, 0], ["Nb", "2d", 0, 0.5, 0.5], ["O", "4i", 0.2665, 0, 0.1773], ["O", "8j", 0.0499, 0.2616, 0.3163]], "relaxed_in": "r²SCAN", "starting_structure": "a calculated one from the Alexandria database"}, "ground_state": {"method": "r²SCAN", "program": "our DFT code", "energy_above_hull_meV_per_atom": 8, "magnetic_order": "none"}, "notes_on_the_results": {"notes": ["No conductivity was calculated, since the Boltzmann equation needs every phonon to be real.", "There are imaginary modes at 1 of the 6 wavevectors that were calculated. The lowest calculated mode is 74i cm⁻¹ at the zone-boundary point q = (1, 0, 0). It has 52% of its kinetic energy on O and 48% on Sr. O moves furthest. So the crystal would distort at 0 K, unless zero-point motion prevents it. Heat can make such a structure stable, which harmonic phonons can't show.", "The remaining notes are on the crystal's structure and ground state.", "The crystal lies 8 meV per atom above another structure of this formula, a measured one (COD 2100265) in space group P2_1/c."]}, "run_times": {"this_property": ["Our DFT code, r²SCAN single point, 85 runs: from 8 s (10 atoms, 4×4×4 k-mesh) to 42 s (20 atoms, 32 k-points) on 4 vCPUs, summing to 30 min.", "Our DFT code, r²SCAN DFPT permittivity and Born charges with their ground state (10 atoms, 4×4×4 k-mesh, further k-points of its own for the field's response): 18 s on 16 vCPUs (Intel Xeon).", "phonopy, phonon spectrum and thermal properties from given force constants (10 atoms): 5 s on 4 vCPUs (AMD EPYC).", "phonopy, phonon density of states from given force constants (10 atoms): 3 s on 4 vCPUs (AMD EPYC).", "Together these used 2.1 vCPU-hours."]}}